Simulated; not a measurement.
{"formula": "Na3La9O3(BO3)8", "space_group": "P-62m", "property": "effective masses", "method": {"name": "r²SCAN without spin–orbit coupling or phonons, as the bare bands' conductivity masses, averaged over each edge's carriers at 300 K", "program": "The DFT code and BoltzTraP2 26.3.1", "known_error": "In our tests against HSE06 with spin–orbit coupling, r²SCAN's mean masses were 8% off for the electrons of 12 semiconductors and 13% off for the holes of nine, which were mostly too light."}, "notes": ["A carrier's mass is the harmonic mean over directions.", "The distance to the next band is the least at one k-point, among the states within 0.1 eV of the edge.", "A density-of-states mass gives the effective density of states at 300 K, and can lie under the conductivity mass where a band isn't parabolic.", "Values are capped at 50 mₑ. A heavier mass is only rough, and the interpolation's noise can make it far too light.", "The remaining notes are on the crystal's structure and ground state.", "The gap in r²SCAN is typically 20 to 30% too narrow, by our tests."], "values": {"electron_mass_mₑ": 1.7, "electron_masses_by_direction_mₑ": {"in the ab plane": 1.9, "along c": 1.4}, "electron_density_of_states_mass_mₑ": 1.4, "effective_density_of_conduction_states_at_300_K_per_cm3": 4.3e+19, "conduction_bottom_at": "Γ", "distance_to_the_next_conduction_band_eV": 0.28, "hole_mass_mₑ": 2.8, "hole_masses_by_direction_mₑ": {"in the ab plane": 1.9, "along c": "over 50"}, "hole_density_of_states_mass_mₑ": 3.7, "effective_density_of_valence_states_at_300_K_per_cm3": 1.8e+20, "valence_top_at": "Γ", "distance_to_the_next_valence_band_eV": 0.42}, "structure": {"cell": {"a": 8.901, "c": 8.697}, "sites": [["Na", "3f", 0.3342, 0, 0], ["La", "3g", 0.2832, 0, 0.5], ["La", "6i", 0.652, 0, 0.2331], ["B", "2c", "1/3", "2/3", 0], ["B", "2e", 0, 0, 0.2081], ["B", "4h", "1/3", "2/3", 0.3227], ["O", "3g", 0.7427, 0, 0.5], ["O", "6i", 0.1552, 0, 0.2106], ["O", "6j", 0.1833, 0.6781, 0], ["O", "12l", 0.1794, 0.5134, 0.3169]], "relaxed_in": "r²SCAN", "starting_structure": "a measured one from the Crystallography Open Database"}, "ground_state": {"method": "r²SCAN", "program": "dft", "energy_above_hull_meV_per_atom": 0, "magnetic_order": "none"}, "notes_on_the_results": {"notes": ["Holes, whose edge lies at Γ: 1.89 mₑ in the ab plane and 210 along c, with a harmonic mean of 2.83. Their density-of-states mass, with all bands and valleys, is 3.72 mₑ. At the edge's own wavevector, the next band lies 0.52 eV lower. Among the states within 0.1 eV of the edge, that vertical distance falls to about 0.42 eV."]}, "run_times": {"this_property": ["r²SCAN single point with band energies, 5 runs (47 atoms, 3×3×3 k-mesh): from 16 s (bands at 10 k-points) to 3.0 min (bands at 320 k-points) on 16 vCPUs (AMD EPYC), summing to 7.5 min.", "BoltzTraP2, band interpolation and Boltzmann transport (47 atoms, 10 bands, 92 irreducible k-points): 5 s on 4 vCPUs (AMD EPYC).", "Together these used 2.0 vCPU-hours."]}}